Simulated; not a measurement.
{"formula": "SrCaLa2Co", "space_group": "P4/mmm", "property": "plasma frequency and Fermi velocity", "method": {"name": "r²SCAN", "program": "The DFT code and BoltzTraP2 26.3.1", "known_error": "In our tests on 28 metals, its plasma frequencies missed the measured ones by 13% in the median and were mostly too high, most of all in the magnets Fe and FeSn, at 1.7 and 2.6 times the measured."}, "notes": ["BoltzTraP2 interpolated the bands from 720 irreducible k-points. The sums over the Fermi surface are at 300 K, without spin–orbit coupling. The plasma frequency is Drude's, unscreened. All electrons are taken to have one mean free path λ, which isn't calculated. Correlations that make electrons heavier are left out.", "The remaining notes are on the crystal's structure and ground state.", "r²SCAN puts the magnetic metals Cr, Fe and Co too low in energy beside many of their compounds, so one that has been made can seem unstable, most of all where that element is among its competing phases."], "values": {"plasma_frequency_eV": 2.44, "rms_fermi_velocity_1e5_m_per_s": 3.34, "resistivity_times_mean_free_path_1e-16_ohm_m2": 29.5, "lowest_plasma_frequency_eV": 2.26, "highest_plasma_frequency_eV": 2.53, "resistivity_times_mean_free_path_along_best_axis_1e-16_ohm_m2": 28.0, "resistivity_times_mean_free_path_along_worst_axis_1e-16_ohm_m2": 33.1}, "structure": {"cell": {"a": 5.436, "c": 6.02}, "sites": [["Sr", "1a", 0, 0, 0], ["Ca", "1c", 0.5, 0.5, 0], ["La", "2e", 0, 0.5, 0.5], ["Co", "1d", 0.5, 0.5, 0.5]], "relaxed_in": "r²SCAN", "starting_structure": "a calculated one from the Alexandria database"}, "ground_state": {"method": "r²SCAN", "program": "dft", "energy_above_hull_meV_per_atom": 93, "magnetic_order": "none"}, "notes_on_the_results": {"notes": ["The plasma frequency is 2.53 eV in the ab plane and 2.26 along c, with a root mean square of 2.44. On their own k-mesh, these sums have 0.73 states per eV and atom at the Fermi level.", "The resistivity times λ is 28.0 × 10⁻¹⁶ Ω m² in the ab plane and 33.1 along c, with a harmonic mean of 29.5."]}, "run_times": {"this_property": ["r²SCAN single point with band energies, 2 runs (5 atoms, 250 k-points): 14 s (bands at 50 k-points) and 17 s (bands at 120 k-points) on 4 vCPUs (AMD EPYC).", "r²SCAN single point with band energies, 5 runs (5 atoms, 250 k-points): from 9 s (bands at 292 k-points) to 14 s (bands at 720 k-points) on 16 vCPUs (AMD EPYC), summing to 55 s.", "BoltzTraP2, band interpolation and Boltzmann transport, 4 runs (5 atoms, 6 bands): from 2 s (50 irreducible k-points) to 6 s (720 irreducible k-points) on 4 vCPUs (AMD EPYC), summing to 14 s.", "Together these used 18 vCPU-minutes."]}}